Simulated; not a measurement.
{"formula": "CsSrMoF6", "space_group": "Imma", "property": "refractive index and optical absorption", "method": {"name": "r²SCAN+U by independent particles, moved to HSE06's gap, without excitons, local fields, phonons or spin–orbit coupling", "program": "dft", "known_error": "We have no test on magnets, and in our tests on 54 other crystals with direct gaps over 1.2 eV, it missed the refractive index measured below the gap by 3% on average."}, "notes": ["In a magnet one shift for all transitions is crude, and those within an ion's own shell, which colour many such crystals, are missing.", "The onsets share the error of HSE06's gap. In our one test on a magnet of a 4d or 5d metal HSE06's gap was about 2 eV wider than the measured one, and in 44 magnetic insulators of 3d metals it missed by 0.7 eV on average.", "The remaining notes are on the crystal's structure and ground state.", "The gap in r²SCAN+U may be too narrow, but a U on Mo or W can also open a gap in a crystal that is really a metal.", "r²SCAN+U can choose the wrong magnetic order, or give one to a crystal that really has none."], "caution": "Some of these results are doubtful; see the notes after them.", "structure": {"cell": {"a": 7.692, "b": 8.159, "c": 10.779}, "sites": [["Cs", "4e", 0, 0.25, 0.6018], ["Sr", "4a", 0, 0, 0], ["Mo", "4c", 0.25, 0.25, 0.25], ["F", "4e", 0, 0.25, 0.1748], ["F", "4e", 0, 0.25, 0.8888], ["F", "16j", 0.2244, 0.0725, 0.3827]], "relaxed_in": "r²SCAN+U (U = 2.7 eV on Mo)", "starting_structure": "a calculated one from the Alexandria database"}, "values": {"refractive_index_at_long_wavelengths": 1.53, "electronic_permittivity": 2.34, "refractive_index_at_589_nm": 1.54, "refractive_index_at_589_nm_by_polarisation": {"along a": 1.53, "along b": 1.55, "along c": 1.55}, "birefringence_at_long_wavelengths": 0.019, "birefringence_at_589_nm": 0.02, "abbe_number": 62, "onset_of_direct_absorption_at_1_per_μm_eV": 6.55, "onset_above_band_gap_eV": 2.87, "onset_of_direct_absorption_at_10_per_μm_eV": 7.73, "direct_absorption_at_589_nm_per_μm": 0, "efficiency_of_an_ideal_solar_cell_0.5_μm_thick_by_direct_absorption_percent": 0.0}, "ground_state": {"method": "r²SCAN+U", "program": "dft", "energy_above_hull_meV_per_atom": 33, "magnetic_order": "ferromagnetic", "kind_of_order_is_decided_in_this_method": false}, "notes_on_the_results": {"notes": ["Every transition is moved up by 0.05 eV, which makes the least direct gap 3.86 eV, as in HSE06. The band gap in HSE06 is 3.68 eV, and without a phonon or the flip of a spin nothing is absorbed between the two.", "The transition across r²SCAN+U's least direct gap, at Γ, is forbidden or nearly so: its Kane energy 2|p|²/m is under 0.01 eV. No transition at that point up to 3.0 eV higher has a mean Kane energy of 1 eV.", "Direct absorption that is under 1 per μm, but can still matter in a thick piece, begins at the least direct gap of 3.86 eV.", "Some polarisation reaches 1 per μm at 4.69 eV, but from 6.14 to 6.43 eV none does, and only at 6.60 eV do they all. By axis, it is first reached at 4.69 eV along a, 6.55 eV along b and 6.60 eV along c. In between, the strongest absorption falls back to 0.78 per μm, at 6.19 eV.", "Up to 11 eV, the mean ε₂, smoothed by 0.1 eV, has peaks of 1.8 at 8.6 eV and 2.3 at 10.3 eV.", "A weaker band lies below the main absorption, and the onset at 1 per μm may be either's.", "The remaining notes are on the crystal's structure and ground state.", "The magnetic order is undecided, since the lowest states are too close to rank with confidence.", "The gap depends on the order: in r²SCAN+U and on the same k-points, another state, with opposed spins and no net moment, has a gap that is 0.08 eV wider."]}, "run_times": {"this_property": ["HSE06 single point with band energies (18 atoms, 16 k-points, bands at 4 k-points, spin-polarised): 48 s on 16 vCPUs (Intel Xeon).", "PBEsol+U single point (18 atoms, 2×2×2 k-mesh, spin-polarised): 9 s on 4 vCPUs (Intel Xeon).", "HSE06 single point (18 atoms, 16 k-points, spin-polarised): 20 s on 16 vCPUs (Intel Xeon).", "r²SCAN+U single point with independent-particle optics (18 atoms, 128 k-points, 165 bands, k·p interpolation between the k-points, spin-polarised): 96 s on 16 vCPUs (Intel Xeon).", "r²SCAN+U single point with independent-particle optics (18 atoms, 128 k-points, 1 k-point for the optics, 56 empty bands, spin-polarised): 34 s on 16 vCPUs (Intel Xeon).", "Together these used 53 vCPU-minutes."]}}